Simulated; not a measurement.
{"formula": "AgBiCr4O14", "space_group": "I4", "property": "phonon spectrum", "method": {"name": "harmonic phonons by finite displacements in r²SCAN", "program": "Our DFT code for the forces and phonopy 4.13 for the interpolation, with our own scripts for the force constants and sums", "known_error": "In our tests of r²SCAN, 11 of 136 crystals with a measured structure had an imaginary mode, and in 7 crystals whose lowest mode was at 20i to 73i cm⁻¹, VASP's lay within 9 cm⁻¹ of it."}, "notes": ["The force constants are from frozen waves at 4 distinct wavevectors, on a superlattice that is at least 14 Å across.", "The LO–TO splitting is from Born charges and ε∞ found by perturbation theory in our DFT code with r²SCAN.", "The optical frequencies at Γ are without the shift of the longitudinal modes.", "The zone's boundary is listed only where a wave doubles the cell.", "The dispersion's lines are in the reciprocal axes of the conventional cell, and run from Γ up to the wave that doubles the primitive cell. A point with * is interpolated, which is least sure for the lowest branches, and can make a real mode imaginary. At ζ = 0 the longitudinal modes have their shift for that direction. A mode with * that lies below the lowest calculated one may be the interpolation's own error.", "A negative frequency is an imaginary one.", "Wavevectors q are in the reciprocal axes of the conventional cell.", "The vibrations are calculated without spin–orbit coupling, which can shift them with such heavy atoms.", "The remaining notes are on the crystal's structure and ground state.", "With spin–orbit coupling a gap in r²SCAN is usually too narrow, so it needn't be nearer the real one than the gap without."], "caution": "Some of these results are doubtful; see the notes after them.", "values": {"has_imaginary_modes": true, "most_imaginary_frequency_cm-1": -22, "most_imaginary_at": "Γ", "highest_frequency_cm-1": 1053, "optical_frequencies_at_gamma_cm-1": [-22, 43, 43, 59, 63, 68, 68, 71, 82, 82, 82, 96, 98, 98, 115, 132, 132, 144, 144, 146, 181, 228, 230, 244, 244, 254, 282, 326, 331, 331, 339, 370, 370, 377, 378, 379, 379, 383, 383, 390, 407, 504, 507, 823, 823, 883, 900, 900, 902, 931, 950, 950, 968, 994, 1004, 1004, 1013], "highest_longitudinal_frequency_at_gamma_cm-1": 1053, "frequencies_at_zone_boundary_cm-1": {"q = (1/2, 1/2, 0)": [-7, 9, 29, 30, 44, 44, 52, 56, 70, 77, 81, 82, 87, 89, 108, 109, 116, 121, 129, 139, 140, 159, 176, 188, 242, 244, 246, 251, 257, 265, 323, 329, 337, 338, 368, 373, 375, 376, 382, 384, 384, 386, 389, 394, 504, 506, 809, 838, 898, 898, 911, 926, 943, 943, 960, 978, 995, 1013, 1016, 1030], "q = (1/2, 0, 1/2)": [-3, 20, 28, 43, 44, 52, 61, 63, 68, 71, 74, 79, 89, 95, 97, 110, 120, 121, 127, 133, 142, 157, 172, 188, 237, 244, 250, 253, 257, 260, 332, 333, 336, 338, 366, 369, 374, 377, 379, 381, 383, 386, 389, 398, 504, 505, 825, 832, 893, 899, 904, 932, 936, 949, 958, 986, 988, 1000, 1006, 1044], "q = (0, 0, 1)": [28, 38, 38, 39, 52, 52, 61, 61, 72, 79, 85, 88, 88, 88, 106, 106, 114, 127, 131, 131, 168, 173, 173, 195, 221, 242, 242, 257, 269, 286, 334, 334, 336, 339, 369, 369, 370, 373, 373, 373, 384, 385, 385, 391, 499, 510, 827, 827, 892, 909, 909, 932, 938, 950, 950, 986, 995, 995, 1021, 1032]}, "dispersion_cm-1": {"(ζ, 0, 0)": {"ζ = 0": [-22, 0, 0, 0, 43, 45, 59, 63, 68, 70, 71, 82, 82, 92, 96, 98, 115, 118, 132, 137, 144, 146, 181, 186, 228, 230, 244, 246, 254, 282, 326, 331, 331, 339, 371, 373, 377, 378, 379, 379, 383, 385, 390, 407, 504, 507, 823, 860, 883, 900, 902, 931, 940, 951, 968, 983, 994, 1004, 1013, 1030], "ζ = 1/6*": [-23, 8, 19, 31, 39, 43, 53, 59, 67, 71, 76, 81, 83, 88, 96, 101, 115, 122, 134, 135, 143, 148, 179, 187, 231, 233, 244, 246, 254, 278, 326, 331, 332, 339, 369, 373, 377, 378, 379, 380, 383, 384, 390, 406, 504, 507, 823, 856, 886, 900, 903, 931, 940, 951, 967, 984, 994, 1003, 1013, 1030], "ζ = 1/2*": [-14, 13, 18, 33, 45, 54, 55, 68, 70, 74, 76, 85, 89, 91, 97, 102, 120, 127, 131, 137, 147, 159, 173, 187, 239, 245, 247, 252, 258, 260, 329, 332, 336, 339, 366, 373, 374, 374, 379, 382, 385, 386, 388, 396, 502, 507, 821, 840, 893, 901, 907, 933, 935, 951, 961, 987, 993, 1000, 1018, 1030], "ζ = 1": [28, 38, 38, 39, 52, 52, 61, 61, 72, 79, 85, 88, 88, 88, 106, 106, 114, 127, 131, 131, 168, 173, 173, 195, 221, 242, 242, 257, 269, 286, 334, 334, 336, 339, 369, 369, 370, 373, 373, 373, 384, 385, 385, 391, 499, 510, 827, 827, 892, 909, 909, 932, 938, 950, 950, 986, 995, 995, 1021, 1032]}, "(ζ, ζ, 0)": {"ζ = 0": [-22, 0, 0, 0, 43, 45, 59, 63, 68, 70, 71, 82, 82, 92, 96, 98, 115, 118, 132, 137, 144, 146, 181, 186, 228, 230, 244, 246, 254, 282, 326, 331, 331, 339, 371, 373, 377, 378, 379, 379, 383, 385, 390, 407, 504, 507, 823, 860, 883, 900, 902, 931, 940, 951, 968, 983, 994, 1004, 1013, 1030], "ζ = 1/12*": [-23, 3, 8, 25, 42, 43, 55, 60, 70, 71, 73, 81, 82, 92, 94, 101, 114, 120, 133, 137, 142, 147, 182, 186, 230, 231, 243, 246, 254, 280, 326, 331, 332, 339, 370, 372, 377, 378, 379, 379, 383, 384, 390, 407, 504, 507, 822, 858, 885, 900, 902, 930, 940, 950, 967, 983, 994, 1004, 1013, 1030], "ζ = 1/4*": [-19, 12, 21, 30, 38, 43, 56, 65, 70, 74, 78, 80, 82, 85, 99, 105, 112, 127, 131, 138, 139, 148, 183, 187, 236, 241, 244, 248, 253, 270, 327, 329, 335, 339, 370, 371, 376, 378, 380, 381, 383, 384, 391, 402, 504, 507, 816, 847, 891, 900, 905, 928, 941, 948, 963, 981, 995, 1008, 1015, 1030], "ζ = 1/2": [-7, 9, 29, 30, 44, 44, 52, 56, 70, 77, 81, 82, 87, 89, 108, 109, 116, 121, 129, 139, 140, 159, 176, 188, 242, 244, 246, 251, 257, 265, 323, 329, 337, 338, 368, 373, 375, 376, 382, 384, 384, 386, 389, 394, 504, 506, 809, 838, 898, 898, 911, 926, 943, 943, 960, 978, 995, 1013, 1016, 1030]}, "(0, 0, ζ)": {"ζ = 0": [-22, 0, 0, 0, 43, 43, 59, 63, 68, 68, 73, 82, 82, 90, 96, 98, 98, 132, 132, 134, 144, 144, 179, 181, 228, 237, 244, 244, 254, 282, 326, 331, 331, 339, 371, 371, 377, 378, 379, 379, 383, 383, 390, 410, 504, 507, 823, 823, 883, 900, 900, 930, 931, 951, 951, 973, 994, 1004, 1004, 1053], "ζ = 1/12*": [-22, -8, 7, 10, 42, 45, 58, 64, 68, 68, 74, 81, 84, 90, 96, 97, 99, 130, 134, 134, 140, 148, 179, 181, 228, 238, 243, 244, 254, 282, 326, 330, 331, 339, 370, 371, 377, 378, 378, 379, 383, 384, 390, 410, 504, 507, 823, 824, 883, 901, 901, 930, 931, 950, 951, 973, 994, 1002, 1005, 1053], "ζ = 1/2*": [-10, 23, 30, 43, 47, 52, 59, 60, 73, 74, 80, 81, 91, 93, 98, 102, 105, 124, 127, 138, 141, 172, 176, 184, 224, 239, 246, 250, 255, 284, 332, 332, 333, 337, 366, 372, 373, 376, 380, 380, 380, 383, 386, 401, 503, 508, 823, 828, 888, 903, 906, 930, 932, 949, 949, 989, 990, 993, 1006, 1050], "ζ = 1": [28, 38, 38, 39, 52, 52, 61, 61, 72, 79, 85, 88, 88, 88, 106, 106, 114, 127, 131, 131, 168, 173, 173, 195, 221, 242, 242, 257, 269, 286, 334, 334, 336, 339, 369, 369, 370, 373, 373, 373, 384, 385, 385, 391, 499, 510, 827, 827, 892, 909, 909, 932, 938, 950, 950, 986, 995, 995, 1021, 1032]}}, "density_of_states": {"bin_width_cm-1": 100, "percent_of_modes": [24, 16, 10, 23, 0, 3, 0, 0, 5, 14, 4], "percent_imaginary": 0.9}, "mean_frequency_cm-1": null, "zero_point_energy_meV_per_atom": null, "vibrational_entropy_J_per_K_mol_atoms": null, "isochoric_heat_capacity_J_per_K_mol_atoms": null}, "structure": {"cell": {"a": 8.537, "c": 8.056}, "sites": [["Ag", "2a", 0, 0, -0.0075], ["Bi", "2a", 0, 0, 0.4107], ["Cr", "8c", 0.1205, 0.3379, 0.7104], ["O", "4b", 0, 0.5, 0.1861], ["O", "8c", 0.0724, 0.246, 0.8743], ["O", "8c", 0.0991, 0.2256, 0.5491], ["O", "8c", 0.1031, 0.8015, 0.2227]], "relaxed_in": "r²SCAN", "starting_structure": "a measured one from the Crystallography Open Database"}, "ground_state": {"method": "r²SCAN", "program": "our DFT code", "energy_above_hull_meV_per_atom": 0, "magnetic_order": "none"}, "notes_on_the_results": {"notes": ["There are imaginary modes at 3 of the 4 wavevectors that were calculated. The lowest calculated mode is 22i cm⁻¹ at Γ. It has 84% of its kinetic energy on O and 16% on Cr. O moves furthest. So the crystal would probably distort at 0 K, unless zero-point motion prevents it. Heat can make such a structure stable, which harmonic phonons can't show.", "The sums over the modes don't count as values, since they need every mode to be real. With every imaginary mode, which is 0.9% of all, taken as a real one of the same size, the sums over the zone give a mean frequency of 383 cm⁻¹, a zero-point energy of 71.2 meV per atom, and at 298 K an entropy of 26.3 and a heat capacity of 18.3 J/(K·mol of atoms). The lowest gap in the spectrum runs from 199 to 221 cm⁻¹.", "The remaining notes are on the crystal's structure and ground state.", "Without spin–orbit coupling, a wide gap in r²SCAN of an oxide of Bi is typically within about 10% of the measured edge of absorption."]}, "run_times": {"this_property": ["Our DFT code, r²SCAN single point (20 atoms, 128 k-points): 40 s on 4 vCPUs (AMD EPYC).", "Our DFT code, r²SCAN single point, 138 runs: from 17 s (20 atoms, 128 k-points) to 75 s (40 atoms, 4×4×4 k-mesh) on 16 vCPUs (AMD EPYC), summing to 1.9 h.", "Our DFT code, r²SCAN DFPT permittivity and Born charges with their ground state (20 atoms, 4×4×4 k-mesh, further k-points of its own for the field's response): 13 s on 16 vCPUs (AMD EPYC).", "phonopy, phonon spectrum and thermal properties from given force constants (20 atoms): 4 s on 4 vCPUs (AMD EPYC).", "phonopy, phonon density of states from given force constants (20 atoms): 3 s on 4 vCPUs (AMD EPYC).", "phonopy, phonon dispersion from given force constants (20 atoms): 2 s on 4 vCPUs (AMD EPYC).", "Together these used 30 vCPU-hours."]}}